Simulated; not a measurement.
{"formula": "La4GeTe3", "space_group": "I4/mmm", "property": "orbital make-up of the electronic states", "method": {"name": "r²SCAN+rVV10, with Löwdin's projections of the states", "program": "our DFT code", "known_error": "In our tests on 61 crystals, our DFT code and VASP agreed within 0.05 eV on a centre and 1 point on a share nine times in ten, but another choice of orbitals often changes a share by 10 to 60% of itself, and typically moves a centre by 0.1 eV, or by 0.3 for an early metal's d and 0.7 for a metal's p."}, "notes": ["Our DFT code projects the states on free atoms' orbitals, made orthogonal by Löwdin's method, and our own script averages over energy, so counts and shares are approximate.", "A shell's centre is the mean energy of the middle 80% of its filled states, over all its element's atoms, and its marks are the means around their 10% and 90% points. Its count includes its share of the bonds, so a formally empty shell has one too.", "Energies are from the Fermi level, and states are counted down to −12 eV, or −17 for La 5d, Ge 4s, Ge 4p, Te 5s and Te 5p. A shell may have gaps between its marks, so its centre is a mean and needn't be a level. Weight in a distant band can pull a mark far out, and the centre too.", "Densities of states are of both spins, and are converged to about 5%, except beside narrow peaks and in dips. Those at the Fermi level are averaged over about 0.1 eV, so beside a steep edge they take in its tail.", "The rest of the states lies in shells that aren't named, such as most elements' outer s, or in no orbital, as between the atoms. Most metals' empty p shells aren't projected on, so their neighbours' counts and shares take in part of that weight.", "The d shell of La is wide enough to take in part of the neighbours' states, so its weight in the filled states and at the Fermi level can be too high.", "The f shell of La is empty in the free atom, so its count is mixed in from other states, and its weight in the filled states and at the Fermi level depends much on the projection.", "These states are calculated without spin–orbit coupling, which would split Te 5p."], "structure": {"cell": {"a": 6.417, "c": 12.852}, "sites": [["La", "4c", 0, 0.5, 0], ["La", "4e", 0, 0, 0.2365], ["Ge", "2a", 0, 0, 0], ["Te", "2b", 0, 0, 0.5], ["Te", "4d", 0, 0.5, 0.25]], "relaxed_in": "r²SCAN+rVV10", "starting_structure": "a calculated one from the Alexandria database"}, "values": {"filled_shells": {"La 5d": {"electrons_per_atom": 2.1, "centre_eV": null, "lower_mark_eV": null, "upper_mark_eV": -0.5}, "La 4f": {"electrons_per_atom": 0.2, "centre_eV": -2.04, "lower_mark_eV": -4.3, "upper_mark_eV": -0.2}, "Ge 4s": {"electrons_per_atom": 1.4, "centre_eV": -7.73, "lower_mark_eV": -7.9, "upper_mark_eV": -7.3}, "Ge 4p": {"electrons_per_atom": 3.1, "centre_eV": -1.51, "lower_mark_eV": -2.2, "upper_mark_eV": -1.0}, "Te 5s": {"electrons_per_atom": 1.6, "centre_eV": -12.11, "lower_mark_eV": -12.4, "upper_mark_eV": -11.9}, "Te 5p": {"electrons_per_atom": 4.4, "centre_eV": -3.87, "lower_mark_eV": -4.7, "upper_mark_eV": -3.1}}, "states_at_the_fermi_level_per_eV_per_atom": 0.44, "mean_states_per_eV_per_atom_in_ranges_from_the_fermi_level": {"−1.5 to 0 eV": 0.43, "−0.3 to 0 eV": 0.38, "0 to 0.3 eV": 0.51, "0 to 1.5 eV": 1.45}, "shares_at_the_fermi_level_percent": {"La 5d": 71, "La 4f": 14, "Ge 4p": 5, "Te 5p": 5, "the rest": 5}, "states_at_the_fermi_level_per_eV_per_atom_of_its_element": {"La 5d": 0.62, "La 4f": 0.12, "Ge 4s": 0.003, "Ge 4p": 0.17, "Te 5s": 0.003, "Te 5p": 0.055}}, "ground_state": {"method": "r²SCAN+rVV10", "program": "our DFT code", "energy_above_hull_meV_per_atom": 23, "magnetic_order": "none"}, "notes_on_the_results": {"notes": ["Part of La 5d lies far down, among the s bands, which pull its lower mark down to −7.9 eV, and can pull its centre too, which comes out at −2.82 eV, so neither is given as a value.", "Within 1.5 eV of the Fermi level the density of states, per eV and atom and averaged over about 0.1 eV, is highest (7.78) at the upper end of that range. Within 1.5 eV of the Fermi level it is lowest (0.16) at −0.90 eV.", "The remaining notes are on the crystal's structure and ground state.", "Another structure of this formula, one from OQMD in space group Cmmm, lies 20 meV per atom below the crystal."]}, "run_times": {"this_property": ["Our DFT code, r²SCAN+rVV10 single point with density of states (8 atoms, 6×6×6 k-mesh, 12×12×12 k-mesh for the density of states): 32 s on 16 vCPUs (AMD EPYC)."]}}